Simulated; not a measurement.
{"formula": "VMnNi14", "space_group": "P4/mmm", "property": "magnetic ground state among collinear orders", "method": {"name": "r²SCAN", "program": "dft", "known_error": "On metals of V to Ni other than oxides and halides in our tests, it told rightly whether a magnet has a net moment or is an antiferromagnet in 82 of 96, made strong magnets' net moments 14% too large on average, and gave moments to 13 of 22 that have no magnetic order. Its competing phases and elements may have used any of our builds. Put on one zero, their energies agreed within 0.13 meV per atom in nine of ten, but about one magnetic run in fifty ended in another state."}, "notes": ["The moments are spins alone, and a site's is that within a sphere whose radius is about 0.4 of its atom's shortest bond.", "A label such as Ni1 counts that element's sites, in the structure's order.", "Moments that are too large can reverse the polarisation's sign, as they do in iron.", "In our tests r²SCAN made most magnetic metals' net moments too large, a few by over half. A weak moment can be several times too large, and even a large one may not be real."], "caution": "Some of these results are doubtful; see the notes after them.", "structure": {"cell": {"a": 4.962, "c": 7.015}, "sites": [["V", "1a", 0, 0, 0], ["Mn", "1c", 0.5, 0.5, 0], ["Ni", "1b", 0, 0, 0.5], ["Ni", "1d", 0.5, 0.5, 0.5], ["Ni", "2e", 0, 0.5, 0.5], ["Ni", "2f", 0, 0.5, 0], ["Ni", "8r", 0.2484, 0.2484, 0.2532]], "relaxed_in": "r²SCAN", "starting_structure": "a calculated one from the Alexandria database"}, "values": {"magnetic_order": "ferrimagnetic", "kind_of_order_is_decided_in_this_method": true, "net_moment_μB_per_formula_unit": 10.8, "magnetisation_T": 0.73, "site_moments_μB": {"V": -0.9, "Mn": 3.56, "Ni1": 0.87, "Ni2": 0.75, "Ni3": 0.76, "Ni4": 0.47, "Ni5": 0.62}, "spin_polarisation_at_fermi_level_percent": -66, "list_of_orders": [{"order": "parallel spins on Mn with V opposed", "energy_meV_per_magnetic_atom": 0}, {"order": "spins opposed in none of the Mn–Mn pairs at 4.96 Å and 1/6 at 7.02 Å", "energy_meV_per_magnetic_atom": 17.9}, {"order": "parallel spins on Mn with Ni1, Ni2, Ni3 and Ni5 opposed", "energy_meV_per_magnetic_atom": 28}, {"order": "spins opposed in none of the Mn–Mn pairs at 4.96 Å and 1/3 at 7.02 Å", "energy_meV_per_magnetic_atom": 34}, {"order": "spins opposed in all of the Mn–Mn pairs at 4.96 Å and none at 7.02 Å", "energy_meV_per_magnetic_atom": 54}]}, "ground_state": {"method": "r²SCAN", "program": "dft", "energy_above_hull_meV_per_atom": 32}, "notes_on_the_results": {"notes": ["By their coarse meshes of k-points, the list's energies can be several meV off.", "The polarisation is averaged over about 0.1 eV, and is negative since it favours the minority spin.", "Spins are parallel out to 2.47 Å, and opposed in all of the Ni5–V pairs at 2.49 Å and in none of the Ni5–Ni5 pairs at 2.50 Å. That leaves out the Ni atoms with smaller moments.", "This is the lowest state found from eight collinear starts. The list's distances and energies, per magnetic atom, are from rougher runs with fewer k-points, on the structure relaxed from parallel spins. With the two compared states relaxed and with the full k-points, the best other state of short period whose large spins aren't parallel (spins opposed in none of the pairs at 4.96 Å and 1/3 at 7.02 Å) lies 32 meV per magnetic atom higher. An order that turns over less often, as with two layers up and two down, or unevenly, as with one spin in four, lies closer to parallel spins, at +17.9 meV per magnetic atom in the rougher runs, but isn't counted as the best other state. The list leaves out further states, from +36 up. The atoms that count as magnetic here are all of the V, all of the Mn and 6/7 of the Ni."]}}